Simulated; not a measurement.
{"material": "amorphous Ge₇Te₇₄Se₁₉", "family": "selector and phase-change alloys", "design": {"base": "Te", "second": "Ge", "second_percent": 7, "third": "Se", "third_percent": 19, "fourth": null, "fourth_percent": 0}, "nominal_atomic_percent": {"Ge": 7.0, "Se": 19.0, "Te": 74.0}, "method": "One cell of this glass, which learned potentials quenched from the melt and DFT then relaxed. One cell's values scatter about the glass's. The melts were cooled under a load, which was chosen to bring six trial glasses near their measured densities. So fast a quench leaves more disorder than a real glass has, and the composition may really crystallise or unmix. VASP then calculated the cells in r²SCAN+rVV10 at one k-point, without spin. A cell counts as relaxed if no force is over 0.15 eV/Å. A learned potential proposes how the ions follow a strain or a field, and directions in which it slides are pinned. That can leave one cell's modulus a fifth too high. The moduli are Voigt's averages, an upper bound. Neighbours are counted within 0.4 Å of the sum of their covalent radii but not across four-membered rings, and their means are over the atoms. The mean bond length averages each kind of bond's median. The formation energy is from the elements' crystals and molecules, whose runs had their own cutoff and k-meshes, with no correction. The electrons' responses are plain r²SCAN's. The spectrum is of independent electrons on a finer mesh, with the empty bands raised by HSE06's shift. Tauc's line is fitted where α is 100,000 to 400,000 per cm. The index is at 1550 nm, from that spectrum alone. The index leaves out the defects' absorption, below the Tauc gap or under 0.25 eV in r²SCAN. A nearly gapless cell's index can be a fifth from the others'.", "check_against_measurements": {"summary": "Against measurements on chalcogenide films and glasses, this method's mean error, and its root-mean-square error in a change, were: density 3% low and 4% (32 cases, and 1 with no value); Young's modulus 14% low and 20% (32 cases); index 7% high and 11% (18 cases); dielectric constant κ 4% high and 24% (8 cases, and 2 with no value); Tauc gap 22% low and 29% (27 cases). Over amorphous materials of all sorts, they were 1% high and 2% for 50 bond lengths, and 1% high and 13% for 53 coordination numbers. Between like materials the Tauc gap did no better than predicting no change. There were too few cases to judge dielectric constant κ. No formation energy or thermal conductivity was compared.", "properties": {"density": {"bar": "met", "least_change_taken_as_resolved": "10%"}, "Young's modulus": {"bar": "missed, with an error in a change of 20%, against a bar of 13% and 44% for predicting no change", "least_change_taken_as_resolved": "22%"}, "refractive index": {"bar": "missed, with an error in a change of 11%, against a bar of 3.5% and 22% for predicting no change", "least_change_taken_as_resolved": "13%"}, "mean bond length": {"bar": "missed, with an error in a change of 2.7% among films, against a bar of 2% and 22% for predicting no change", "least_change_taken_as_resolved": "4%"}, "mean coordination number": {"bar": "missed, with an error in a change of 13% (15% among films), against a bar of 10% and 69% for predicting no change", "least_change_taken_as_resolved": "17%"}}, "failed": {"Tauc gap, between like materials": "an error in a change of 29%, against a bar of 9% and 24% for predicting no change"}}, "atoms_in_the_cell": {"Ge": 7, "Se": 19, "Te": 74}, "density_g_per_cm3": 5.338, "youngs_modulus_gpa": 18.012, "mean_coordination": 2.36, "mean_bond_length_angstrom": 2.716, "formation_energy_ev_per_atom": 0.075, "bulk_modulus_gpa": 14.144, "shear_modulus_gpa": 6.994, "failures": [], "structure_from_the_learned_potential": {"cubic_cell_side_angstrom": 15.067, "positions_angstrom": {"Ge": [[2.875, 12.449, 0.068], [9.604, 4.777, 13.857], [4.077, 10.963, 11.996], [7.282, 8.84, 3.088], [5.204, 11.632, 1.927], [9.748, 12.577, 6.042], [4.925, 13.724, 9.909]], "Se": [[4.178, 11.471, 9.641], [10.656, 3.916, 11.896], [3.359, 10.352, 1.068], [6.468, 14.377, 8.175], [11.62, 5.845, 14.685], [4.9, 13.59, 0.594], [5.407, 9.262, 4.51], [7.116, 10.368, 1.24], [9.375, 14.948, 5.948], [11.137, 6.591, 6.846], [2.412, 12.446, 12.795], [5.863, 13.922, 12.141], [6.248, 11.669, 12.742], [11.932, 12.613, 7.033], [14.337, 4.996, 12.451], [13.09, 2.816, 9.461], [9.408, 9.262, 4.118], [8.336, 11.264, 7.431], [14.439, 10.057, 11.989]], "Te": [[0.933, 13.627, 1.317], [12.201, 10.038, 8.016], [11.681, 3.006, 1.217], [0.66, 8.141, 9.949], [2.955, 2.664, 12.418], [2.698, 12.876, 5.968], [0.485, 6.014, 5.518], [12.244, 12.05, 0.356], [9.304, 11.841, 3.596], [5.986, 2.882, 7.25], [0.359, 10.488, 2.749], [14.677, 2.097, 0.057], [13.863, 4.648, 3.581], [9.028, 12.075, 9.781], [0.195, 13.463, 7.307], [15.054, 10.055, 14.538], [13.522, 11.754, 4.433], [7.393, 6.386, 2.224], [0.691, 2.077, 6.488], [0.804, 14.412, 9.899], [6.797, 4.189, 11.174], [3.39, 5.353, 9.606], [10.962, 8.043, 0.718], [5.797, 3.223, 3.295], [0.092, 7.312, 0.128], [9.762, 12.2, 14.434], [11.294, 1.484, 12.411], [12.921, 7.181, 8.773], [5.137, 7.514, 10.199], [10.055, 6.139, 3.427], [9.708, 3.59, 4.526], [10.318, 14.642, 8.747], [13.975, 0.577, 3.455], [12.644, 9.221, 5.379], [2.042, 0.803, 14.656], [13.959, 13.658, 13.783], [12.533, 13.623, 11.362], [1.562, 6.307, 12.683], [7.701, 9.562, 10.793], [5.749, 2.034, 12.436], [7.589, 6.207, 13.023], [1.29, 9.803, 6.28], [8.454, 0.016, 3.439], [11.624, 0.327, 2.027], [11.971, 4.068, 6.315], [5.671, 0.078, 3.98], [3.195, 0.502, 9.296], [8.792, 14.747, 0.106], [7.874, 4.865, 6.8], [2.251, 7.42, 7.748], [8.805, 3.075, 0.65], [3.637, 4.808, 14.313], [6.619, 7.252, 7.678], [7.978, 1.044, 9.286], [0.643, 4.336, 1.428], [2.534, 0.301, 4.527], [14.652, 4.355, 7.885], [14.213, 7.942, 2.842], [4.631, 6.903, 5.262], [0.373, 10.706, 8.678], [14.55, 2.62, 11.514], [11.3, 7.678, 11.376], [2.739, 6.768, 3.103], [9.372, 8.763, 13.555], [3.116, 3.165, 3.886], [4.63, 7.018, 1.091], [12.024, 10.782, 11.416], [9.192, 7.707, 9.406], [3.532, 4.091, 6.694], [8.778, 0.344, 12.426], [5.408, 12.382, 4.48], [13.125, 1.097, 6.08], [4.048, 8.535, 12.845], [5.697, 2.812, 0.44]]}}, "structure_relaxed_by_dft": {"cubic_cell_side_angstrom": 15.272, "positions_angstrom": {"Ge": [[2.936, 12.492, 0.11], [9.414, 4.777, 14.133], [4.106, 11.204, 12.11], [7.64, 9.077, 3.109], [5.286, 11.738, 1.972], [9.942, 12.961, 6.113], [5.025, 14.058, 10.157]], "Se": [[4.147, 11.862, 9.788], [10.622, 3.781, 12.306], [3.444, 10.406, 1.124], [6.629, 14.707, 8.48], [11.404, 6.054, 14.609], [4.935, 13.69, 0.61], [5.833, 9.445, 4.655], [7.256, 10.582, 1.254], [9.474, 0.046, 6.15], [11.127, 6.47, 7.021], [2.351, 12.533, 13.061], [5.808, 14.181, 12.439], [6.259, 11.89, 12.88], [12.223, 12.876, 6.84], [14.224, 4.783, 12.781], [13.176, 2.741, 9.641], [9.739, 9.658, 4.121], [8.618, 11.588, 7.547], [14.473, 10.082, 12.015]], "Te": [[1.072, 13.607, 1.582], [12.411, 10.146, 8.111], [11.462, 3.013, 1.923], [0.506, 8.191, 10.071], [3.04, 2.607, 12.407], [2.759, 13.354, 6.252], [0.601, 5.982, 5.618], [12.728, 12.23, 0.374], [9.301, 12.214, 3.706], [6.271, 2.909, 7.22], [0.072, 10.332, 2.759], [15.154, 2.168, 15.212], [14.155, 4.937, 3.577], [9.264, 12.406, 9.906], [0.354, 13.7, 7.667], [0.261, 9.909, 14.335], [13.542, 11.894, 4.553], [7.643, 6.632, 2.213], [0.774, 2.053, 6.493], [0.888, 14.702, 10.277], [6.93, 4.109, 11.016], [3.575, 5.436, 9.729], [10.952, 8.41, 0.216], [5.816, 3.348, 3.098], [15.003, 7.338, 15.165], [10.187, 12.208, 14.761], [11.291, 1.382, 12.802], [13.073, 7.38, 8.787], [5.311, 7.667, 10.336], [10.457, 6.311, 3.127], [9.931, 3.855, 4.257], [10.6, 14.864, 8.984], [14.033, 0.058, 3.541], [13.447, 9.308, 5.711], [2.133, 0.75, 0.608], [14.323, 13.859, 13.979], [13.008, 13.853, 11.521], [1.209, 6.019, 12.609], [7.653, 9.865, 10.644], [5.756, 2.078, 12.464], [7.51, 6.093, 12.879], [1.112, 9.837, 6.466], [8.511, 0.142, 3.683], [11.681, 0.257, 2.01], [12.255, 4.137, 6.374], [5.759, 0.048, 4.033], [3.264, 0.63, 9.563], [8.889, 14.587, 0.294], [8.542, 4.776, 7.214], [2.227, 7.339, 8.001], [8.52, 2.963, 0.638], [3.233, 4.806, 14.201], [6.982, 7.023, 7.676], [8.261, 1.003, 9.669], [0.69, 4.405, 1.463], [2.302, 0.424, 4.748], [14.61, 4.364, 8.037], [13.71, 8.152, 2.341], [5.094, 7.103, 5.488], [0.54, 10.923, 8.856], [14.756, 2.539, 11.589], [11.139, 8.12, 11.632], [3.013, 6.655, 3.165], [9.09, 9.052, 13.415], [3.255, 3.739, 3.925], [4.836, 6.936, 1.178], [12.076, 11.064, 11.479], [9.395, 8.102, 9.416], [3.955, 4.304, 6.831], [8.843, 0.114, 12.873], [5.446, 12.607, 4.508], [13.412, 1.062, 6.066], [3.978, 8.678, 12.654], [5.672, 2.753, 0.27]]}}, "run_times": ["melt and quench on a learned NEP in LAMMPS, and an anneal on PET-MAD-S 1.6, 6 runs (100 atoms): 1,267 to 1,503 s each on 4 vCPUs (AMD EPYC).", "r²SCAN+rVV10 relaxation in VASP, 6 runs (100 atoms): 1,255 to 6,110 s each on 16 vCPUs (AMD EPYC, Intel Xeon).", "a step, with no result, 4 runs: 80 to 133 s each on 16 vCPUs (AMD EPYC, Intel Xeon).", "r²SCAN+rVV10 elastic constants in VASP, 5 runs (100 atoms): 1,435 to 2,701 s each on 16 vCPUs (AMD EPYC, Intel Xeon).", "HSE06 levels in VASP, 4 runs (100 atoms): 175 to 377 s each on 16 vCPUs (AMD EPYC, Intel Xeon).", "r²SCAN optical spectrum in VASP, 4 runs (100 atoms): 482 to 1,005 s each on 16 vCPUs (AMD EPYC, Intel Xeon).", "r²SCAN+rVV10 elastic constants in VASP, with no result: 251 s on 16 vCPUs (AMD EPYC)."]}